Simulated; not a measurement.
{"formula": "Mo2C", "space_group": "Pbcn", "property": "plasma frequency and Fermi velocity", "method": {"name": "r²SCAN", "program": "The DFT code and BoltzTraP2 26.3.1", "known_error": "In our tests on 28 metals, its plasma frequencies missed the measured ones by 13% in the median and were mostly too high, most of all in the magnets Fe and FeSn, at 1.7 and 2.6 times the measured."}, "notes": ["BoltzTraP2 interpolated the bands from 1600 irreducible k-points. The sums over the Fermi surface are at 300 K, without spin–orbit coupling. The plasma frequency is Drude's, unscreened. All electrons are taken to have one mean free path λ, which isn't calculated. Correlations that make electrons heavier are left out."], "caution": "Some of these results are doubtful; see the notes after them.", "structure": {"cell": {"a": 4.722, "b": 6.056, "c": 5.209}, "sites": [["Mo", "8d", 0.2455, 0.1223, 0.0794], ["C", "4c", 0, 0.3776, 0.25]], "relaxed_in": "r²SCAN", "starting_structure": "a calculated one from the Materials Project"}, "values": {"plasma_frequency_eV": 4.53, "rms_fermi_velocity_1e5_m_per_s": 4.29, "resistivity_times_mean_free_path_1e-16_ohm_m2": 11.1, "lowest_plasma_frequency_eV": 4.07, "highest_plasma_frequency_eV": 4.85, "resistivity_times_mean_free_path_along_best_axis_1e-16_ohm_m2": 9.64, "resistivity_times_mean_free_path_along_worst_axis_1e-16_ohm_m2": 14.0}, "ground_state": {"method": "r²SCAN", "program": "dft", "energy_above_hull_meV_per_atom": 0, "magnetic_order": "none"}, "notes_on_the_results": {"notes": ["The plasma frequency is 4.85 eV along c, 4.64 along a and 4.07 along b, with a root mean square of 4.53.", "The resistivity times λ is 9.64 × 10⁻¹⁶ Ω m² along c, 10.5 along a and 14.0 along b, with a harmonic mean of 11.1.", "These figures aren't quite converged: between the two densest k-meshes that were used, the lowest, the middle and the highest plasma frequency differ by 0.06, 0.23 and 0.11 eV, and their root mean square by 3%.", "A check of the slopes at some points suggests that the interpolation makes the plasma frequency about 3% too low."]}, "run_times": {"this_property": ["r²SCAN single point with band energies, 8 runs (12 atoms, 300 k-points): from 10 s (bands at 100 k-points) to 27 s (bands at 800 k-points) on 16 vCPUs, summing to 2.2 min.", "BoltzTraP2, band interpolation and Boltzmann transport, 4 runs (12 atoms, 8 bands): from 4 s (250 irreducible k-points) to 17 s (1,600 irreducible k-points) on 4 vCPUs (AMD EPYC), summing to 31 s.", "Together these used 38 vCPU-minutes."]}}